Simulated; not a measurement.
{"formula": "Mn2VAl", "space_group": "Fm-3m", "property": "relaxed structure and ground state", "method": {"name": "PBE", "program": "dft", "in_general": "The crystal is relaxed with density functional theory in a plane-wave PAW code, using PBE, a GGA functional, with spin. DFT starts from a learned potential's guess (PET-MAD or PET-OMat) where that lies near the starting structure, and from the starting structure too where the guess goes far. A few collinear magnetic orders are tried wherever a moment survives, and the relaxation keeps the starting symmetry unless such an order lowers it. All this is at 0 K, for perfectly ordered crystals, without zero-point energy, spin–orbit coupling, a Hubbard U or long-range dispersion forces."}, "values": {"volume_Å3_per_atom": 12.27, "density_g_per_cm3": 6.36, "formation_energy_eV_per_atom": -0.3, "band_gap_eV": 0.0, "magnetic_order": "ferrimagnetic", "net_spin_moment_μB_per_formula_unit": 2.0, "largest_atomic_spin_moment_μB": 1.39}, "structure": {"cell": {"a": 5.812}, "sites": [["Mn", "8c", 0.25, 0.25, 0.25], ["V", "4a", 0, 0, 0], ["Al", "4b", 0.5, 0.5, 0.5]], "relaxed_in": "PBE", "starting_structure": "a calculated one from the Materials Project", "before_relaxation": {"space_group": "Fm-3m", "cell": {"a": 6.061}, "sites": [["Mn", "8c", 0.25, 0.25, 0.25], ["V", "4a", 0, 0, 0], ["Al", "4b", 0.5, 0.5, 0.5]]}}, "notes_on_the_results": {"notes": ["Relaxed Mn₂VAl: space group Fm-3m, 4 atoms in the primitive cell, 12.27 Å³ per atom, 6.36 g/cm³", "Neighbours: Mn has 4 Al at 2.52 Å, 4 V at 2.52 Å and 6 Mn at 2.91 Å. V has 8 Mn at 2.52 Å and 6 Al at 2.91 Å. Al has 8 Mn at 2.52 Å and 6 V at 2.91 Å.", "Formation energy: −0.300 eV per atom, from α-Mn (space group I-43m, taken as ferrimagnetic, unlike the real metal), bcc V (space group Im-3m) and fcc Al (space group Fm-3m).", "Magnetism: ferrimagnetic, with a net moment of 2.00 μB per formula unit (μ₀M = 0.474 T). Spins are opposed in all of the Mn–V pairs at 2.52 Å and in none of the Mn–Mn pairs at 2.91 Å. The moments within atomic spheres, whose radii are about 0.4 of each atom's shortest bond and so grow with it, are Mn 1.39, V −0.75 μB.", "This is the lowest state found from 14 collinear starts. On the structure relaxed from parallel spins, rougher runs with fewer k-points give the states these energies in meV per Mn or V atom, by the share of pairs that are opposed: this order (all of Mn–V at 2.52 Å and none of Mn–Mn at 2.91 Å), 0; 3/4 of Mn–V at 2.52 Å and half of Mn–Mn at 2.91 Å (1.1 μB on Mn and 0.3 μB on V), +53; 3/4 of Mn–V at 2.52 Å and half of Mn–Mn at 2.91 Å (0.3 μB on V), +53. Some spins of a parallel start turned over by themselves, so there is no relaxed parallel state to compare with. The list leaves out further states, from +64 up.", "Band gap (PBE): none, so it is a metal. The density of states at the Fermi level, averaged over about 0.1 eV, is 0.75 per eV per atom. Its spin polarisation is 97%, in favour of the minority spin. It is on the verge of being a half-metal, and isn't counted as one: the majority spin has a gap of 0.42 eV, with the Fermi level within 0.05 eV of its lower edge."]}, "run_times": {"this_calculation": ["PBE single point, 6 runs (spin-polarised): from 3 s (4 atoms, 6×6×6 k-mesh) to 17 s (4 atoms, 8×8×8 k-mesh, light settings) on 4 vCPUs, summing to 48 s.", "PBE single point (8 atoms, 432 k-points, spin-polarised, light settings): 14 s on 16 vCPUs (AMD EPYC).", "PBE relaxation, 3 runs (spin-polarised): from 7 s (4 atoms, 9×9×9 k-mesh, 5 steps) to 13 s (8 atoms, 392 k-points, 6 steps) on 4 vCPUs, summing to 28 s.", "PBE single point, 12 runs: from 3 s (4 atoms, 9×9×9 k-mesh, light settings) to 14 s (8 atoms, 864 k-points, spin-polarised) on 4 vCPUs, summing to 70 s.", "PBE single point with band energies, 2 runs (4 atoms, 16×16×16 k-mesh, spin-polarised): 9 s (bands at 145 k-points) and 9 s (bands at 5 k-points) on 4 vCPUs (Intel Xeon).", "Together these used 15 vCPU-minutes."]}}